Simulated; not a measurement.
{"formula": "HfTaNb2", "space_group": "P4/mmm", "property": "plasma frequency and Fermi velocity", "method": {"name": "r²SCAN", "program": "The DFT code and BoltzTraP2 26.3.1", "known_error": "In our tests on 28 metals, its plasma frequencies missed the measured ones by 13% in the median and were mostly too high, most of all in the magnets Fe and FeSn, at 1.7 and 2.6 times the measured."}, "notes": ["BoltzTraP2 interpolated the bands from 600 irreducible k-points. The sums over the Fermi surface are at 300 K, without spin–orbit coupling. The plasma frequency is Drude's, unscreened. All electrons are taken to have one mean free path λ, which isn't calculated. Correlations that make electrons heavier are left out."], "values": {"plasma_frequency_eV": 6.81, "rms_fermi_velocity_1e5_m_per_s": 4.81, "resistivity_times_mean_free_path_1e-16_ohm_m2": 5.38, "lowest_plasma_frequency_eV": 5.83, "highest_plasma_frequency_eV": 7.25, "resistivity_times_mean_free_path_along_best_axis_1e-16_ohm_m2": 4.68, "resistivity_times_mean_free_path_along_worst_axis_1e-16_ohm_m2": 7.66}, "structure": {"cell": {"a": 3.335, "c": 6.854}, "sites": [["Hf", "1a", 0, 0, 0], ["Ta", "1b", 0, 0, 0.5], ["Nb", "2h", 0.5, 0.5, 0.271]], "relaxed_in": "r²SCAN", "starting_structure": "a calculated one from the Alexandria database"}, "ground_state": {"method": "r²SCAN", "program": "dft", "energy_above_hull_meV_per_atom": 68, "magnetic_order": "none"}, "notes_on_the_results": {"notes": ["The plasma frequency is 7.25 eV in the ab plane and 5.83 along c, with a root mean square of 6.81. On their own k-mesh, these sums have 1.46 states per eV and atom at the Fermi level.", "The resistivity times λ is 4.68 × 10⁻¹⁶ Ω m² in the ab plane and 7.66 along c, with a harmonic mean of 5.38."]}, "run_times": {"this_property": ["r²SCAN single point with band energies, 5 runs (4 atoms, 576 k-points): from 9 s (bands at 252 k-points) to 19 s (bands at 600 k-points) on 4 vCPUs (AMD EPYC), summing to 69 s.", "BoltzTraP2, band interpolation and Boltzmann transport, 3 runs (4 atoms, 6 bands): from 6 s (105 irreducible k-points) to 8 s (600 irreducible k-points) on 4 vCPUs (AMD EPYC), summing to 20 s.", "Together these used 5.9 vCPU-minutes."]}}